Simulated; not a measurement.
{"formula": "K2PdS2", "space_group": "Immm", "property": "surface energy and band edges", "of": {"face": "(0 1 0)", "termination": "S, with K2Pd at 1.55 Å beneath it as cut"}, "method": {"name": "r²SCAN on a slab, with HSE06 for the band edges that are marked so", "program": "dft", "known_error": "In our tests on ten faces, ionisation energies were on average 0.4 eV off in HSE06 and 0.8 in r²SCAN, and up to 1.1 and 1.7 too low (MgO), and seven faces' affinities 0.3 and 0.4 eV off on average, and up to 0.9 and 1.2; the surface energy is untested."}, "notes": ["The band edges are the crystal's own, and leave out the face's states in the gap.", "The cut breaks 23.6 K–S (3.25 Å) bonds per nm², for the two new faces together.", "The slab is bare and stoichiometric. A learned potential (PET-OMat) chose its cut and starting positions, from which r²SCAN relaxed it, with its middle held. A reconstruction may have been missed.", "The remaining notes are on the crystal's structure and ground state.", "The gap in r²SCAN is typically 20 to 30% too narrow, by our tests."], "caution": "The crystal's structure or ground state is in some doubt; see the notes after the results.", "structure": {"cell": {"a": 3.614, "b": 7.143, "c": 9.363}, "sites": [["K", "4i", 0, 0, 0.3085], ["Pd", "2b", 0, 0.5, 0.5], ["S", "4g", 0, 0.2172, 0]], "relaxed_in": "r²SCAN", "starting_structure": "a calculated one from the Materials Project", "slab": {"atoms": 30, "thickness_A": 21.4, "surface_cell": {"a": 3.61, "b": 9.36, "gamma": 90.0}}}, "values": {"surface_energy_J_per_m2": 0.6, "ionisation_energy_eV": 5.37, "electron_affinity_eV": 4.08, "ionisation_energy_hse06_eV": 6.04, "electron_affinity_hse06_eV": 3.81, "gap_at_face_eV": 0.37, "filled_surface_states_above_valence_top_eV": 0.93, "tensile_surface_stress_averaged_over_directions_N_per_m": -0.4, "outer_atoms_move_out_from_slab_middle_A": {"S": -0.17}}, "ground_state": {"method": "r²SCAN", "program": "dft", "energy_above_hull_meV_per_atom": 0, "magnetic_order": "none"}, "notes_on_the_results": {"notes": ["The remaining notes are on the crystal's structure and ground state.", "Learned potentials relaxed some other structures of this formula and put them higher, and DFT didn't calculate them, so one may still be lower."]}, "run_times": {"this_property": ["The learned potential PET-OMat, first guess at the structure, which DFT may not use (5 atoms): 10 s on 4 vCPUs (AMD EPYC).", "The learned potential PET-OMat, screening and relaxations of candidate slabs, 3 runs (at most 128 atoms): from 34 s (1 face) to 1.7 min (13 faces) on 16 vCPUs (AMD EPYC), summing to 2.9 min.", "r²SCAN relaxation in a fixed cell, 5 runs (cell with vacuum): from 11 s (20 atoms, 15 k-points, 2 steps) to 24 s (30 atoms, 21 k-points, 5 steps) on 16 vCPUs (AMD EPYC), summing to 72 s.", "r²SCAN relaxation in a fixed cell (15 atoms, 15 k-points, cell with vacuum, 5 steps): 24 s on 4 vCPUs (AMD EPYC).", "r²SCAN single point, 10 runs: from 6 s (5 atoms, 108 k-points) to 24 s (20 atoms, 24 k-points, cell with vacuum) on 4 vCPUs (AMD EPYC), summing to 2.5 min.", "r²SCAN single point, 2 runs (cell with vacuum): 9 s (20 atoms, 36 k-points) and 15 s (30 atoms, 24 k-points) on 16 vCPUs (AMD EPYC).", "r²SCAN single point with band energies, 3 runs (cell with vacuum): from 21 s (25 atoms, 18 k-points, bands at 26 k-points) to 32 s (30 atoms, 24 k-points, bands at 21 k-points) on 16 vCPUs (AMD EPYC), summing to 81 s.", "r²SCAN single point with band energies, 2 runs (5 atoms, bands at 1 k-point): 7 s (81 k-points) and 8 s (135 k-points) on 4 vCPUs (AMD EPYC).", "HSE06 single point with band energies (5 atoms, 135 k-points, bands at 7 k-points): 10 s on 16 vCPUs (AMD EPYC).", "HSE06 single point, 3 runs (cell with vacuum): from 16 s (15 atoms, 8 k-points) to 39 s (20 atoms, 10 k-points) on 16 vCPUs (AMD EPYC), summing to 75 s.", "Together these used 2.2 vCPU-hours.", "These runs were for 3 cuts of its faces together."]}}